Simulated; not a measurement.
{"reaction": "Ti(NMe2)3(NEt2) → Ti(NHEt)(NMe2)3 + C2H4", "what": "Loss of an alkene from NEt2 in (diethylamido)tris(dimethylamido)titanium, in the gas", "ligands": {"NMe2": "dimethylamido", "NEt2": "diethylamido", "NHEt": "ethylamido"}, "about": "Each species is calculated as one uncharged molecule in vacuum, in its lowest form found, whatever its form in a real solid, liquid or vapour. Molecules are chosen to fill series, and some have never been made.", "series": ["Loss of an alkene from NEt2 in M(NMe2)3(NEt2), in the gas", "Loss of an alkene from X in Ti(NMe2)3X, in the gas", "Loss of an alkene from NEt2 in Ti(NEt2)Z3, in the gas"], "method": {"program": "The DFT code, in Gaussian basis sets, with all electrons and scalar relativity (X2C).", "structures": "Shapes, conformers and spins were searched with the learned potential OrbMol-v2. The lowest few of each spin were then relaxed in PBE0-D3(BJ), which also gave the harmonic vibrations. That used x2c-TZVPPall on C and H, and the energies' basis on other atoms.", "energies": "Single points on those structures, each with a search for lower electronic states, in x2c-TZVPPall (quadruple zeta from K on) with added diffuse functions, and with no counterpoise correction. Open shells are unrestricted, and so is a singlet where that lowers it. Each species has the spin that is lowest in ωB97M-V, which is the main method. ωB97M(2) is a double hybrid.", "CCSD(T)": "On restricted Hartree–Fock orbitals, in x2c-TZVPPall, plus MP2's change on going to x2c-QZVPPall with added diffuse functions. Hf to Hg instead have cc-pwCVTZ-PP and cc-pwCVQZ-PP, with core potentials. The valence is correlated, with any shells just under it, and the rest is frozen. It isn't extrapolated to a complete basis.", "thermal_terms": "An ideal gas at 1 bar, of rigid rotors with PBE0-D3(BJ)'s unscaled harmonic vibrations. The entropy of modes under about 100 cm⁻¹ is damped by Grimme's formula. Only one conformer counts, so entropies and free energies of floppy molecules are rough. All the methods share these terms, and the spin–orbit shift.", "charges_and_bond_orders": "Intrinsic charges and spin populations come from the DFT code's own form of intrinsic atomic orbitals, and bond orders are Wiberg–Mayer indices in similar orbitals.", "spin_orbit_coupling": "Only degenerate radicals' first-order lowering is counted, from their PBE0 orbitals, or for a free atom from the DFT code's built-in PBE atom."}, "check_against_measurements": "This kind of step is unchecked, as the check had no such case. On 16 measured enthalpies of reductive elimination (of H2, CH4, SiH4 or a halogen, mostly from groups 13 and 14), ωB97M-V is off by a mean of 11 kJ/mol (3.7%), and passes the marks that were set beforehand.", "check_of_the_search": "Of 139 random reactions that were searched again, with 2.5 times the effort and other random starts, 0 of 263 species and 2 of 32 saddles came out over 4 kJ/mol lower. The largest fall in a barrier was 41 kJ/mol (13%). The reaction enthalpies moved by a mean of 0.1 kJ/mol (0.04%). That leaves out 1 whose repeat hadn't ended.", "products_less_reactants": {"enthalpy_at_298_K_kJ_per_mol": {"ωB97M-V": 78.5, "PBE0-D3(BJ)": 92.7, "r²SCAN-D4": 82.7, "ωB97M(2)": 82.4, "CCSD(T)": 78.3}, "agreement": "The 5 values agree on its sign. They span 14 kJ/mol, or 18% of ωB97M-V's.", "its_parts_kJ_per_mol": {"ωB97M-V electronic energy": 89.8, "spin–orbit shift": 0.0, "PBE0-D3(BJ) zero-point energy": -14.7, "heating to 298 K": 3.4}, "PBE0-D3(BJ)_entropy_at_298_K_J_per_mol_K": 168, "ωB97M-V_Gibbs_energy_at_1_bar_kJ_per_mol": {"298 K": 28, "500 K": -7, "700 K": -41}, "D3(BJ)_dispersion's_part_of_PBE0's_value_kJ_per_mol": 19.2}, "barrier": {"path": "One step, in the reactant's spin, in which a hydrogen moves from the alkyl group's second carbon to the ligand's donor atom, whose bond to that group breaks. No other mechanism was searched, and one may be faster.", "search": "It's the lowest found in 48 tries with the learned potential OrbMol-v2, refined in PBE0-D3(BJ). Only the potential's own saddle, which lies close by, was followed downhill to both sides.", "check_against_measurements": "This kind of step is unchecked, as the check had no such case. A check on 9 measured activation energies (of β-hydride elimination from alkyls of B, Al and Ga, and of the decay of SiH4, Si2H6 and GeH4) missed its marks, as only 5 gave a saddle in PBE0. With ωB97M-V added for such saddles, 9 of the same cases give one, and ωB97M-V is off by a mean of 10 kJ/mol (6.3%), and most on Si2H6, whose saddle lies under its products. Its changes between like molecules are 83% off, and too few are clear for a verdict.", "from_the_separate_reactants_to_the_saddle_without_tunnelling": {"enthalpy_at_298_K_kJ_per_mol": {"ωB97M-V": 267.9, "PBE0-D3(BJ)": 261.5, "r²SCAN-D4": 254.3, "ωB97M(2)": 267.6, "CCSD(T)": 266.7}, "agreement": "The 5 values agree on its sign. They span 14 kJ/mol, or 5% of ωB97M-V's.", "its_parts_kJ_per_mol": {"ωB97M-V electronic energy": 282.9, "spin–orbit shift": 0.0, "PBE0-D3(BJ) zero-point energy": -13.3, "heating to 298 K": -1.7}, "PBE0-D3(BJ)_entropy_at_298_K_J_per_mol_K": -17, "ωB97M-V_Gibbs_energy_at_1_bar_kJ_per_mol": {"298 K": 273, "500 K": 275, "700 K": 276}, "D3(BJ)_dispersion's_part_of_PBE0's_value_kJ_per_mol": -5.6}, "saddle_in_PBE0-D3(BJ)": {"imaginary_wavenumber_cm⁻¹": 885, "breaking": [{"bond": "C–H", "length_Å": 1.717, "order": 0.29}, {"bond": "N–C", "length_Å": 1.544, "order": 0.88}], "forming": [{"bond": "N–H", "length_Å": 1.143, "order": 0.58}], "moving_hydrogen's_intrinsic_charge_e": 0.27, "centre's_intrinsic_charge_e": 1.32, "atoms_Å": "Ti 0.000 0.000 0.000; C -0.585 -2.620 -0.877; N -0.856 -1.227 -1.135; C -1.800 -1.022 -2.200; H -1.493 -3.164 -0.583; H 0.145 -2.737 -0.069; H -0.170 -3.120 -1.763; H -1.432 -1.446 -3.144; H -1.974 0.043 -2.355; H -2.764 -1.499 -1.979; C 0.439 2.797 -1.048; N -0.399 1.750 -0.532; C -1.774 2.152 -0.345; H 0.450 3.668 -0.378; H 0.082 3.144 -2.027; H 1.463 2.443 -1.170; H -2.367 1.353 0.116; H -1.849 3.013 0.330; H -2.245 2.423 -1.299; C 2.641 0.559 0.838; N 1.864 -0.258 -0.064; C 2.671 -1.161 -0.839; H 3.203 -0.054 1.556; H 1.996 1.227 1.417; H 3.362 1.184 0.294; H 2.050 -1.743 -1.520; H 3.410 -0.616 -1.441; H 3.227 -1.859 -0.197; C -2.109 1.255 3.089; C -0.663 0.956 2.833; N -0.771 -0.250 1.876; C -0.643 -1.527 2.589; C 0.780 -1.899 2.952; H -2.431 1.095 4.118; H -2.438 2.231 2.734; H -1.884 0.000 1.939; H -0.110 1.747 2.317; H -0.071 0.651 3.699; H -1.266 -1.461 3.491; H -1.085 -2.309 1.966; H 1.399 -2.023 2.060; H 1.246 -1.132 3.573; H 0.793 -2.836 3.513"}}, "rates": {"method": "Transition-state theory for this one path, with no tunnelling or recrossing. It's capped where the step or its reverse would outrun the collisions of hard spheres 5 Å across. It's the forward rate alone, in the high-pressure limit, so a small molecule at a reactor's pressure can be far slower, and a surface far faster. The rates aren't checked against measurements, and an error of 10 kJ/mol changes one 8-fold at 300 °C. The methods share their entropies, whose error can be tenfold too, and isn't in the spread.", "200 °C": {"log10_of_the_rate_per_s": {"ωB97M-V": -17.3, "PBE0-D3(BJ)": -16.6, "r²SCAN-D4": -15.8, "ωB97M(2)": -17.3, "CCSD(T)": -17.2}, "spread_across_methods_in_powers_of_ten": 1.5, "in_ωB97M-V": {"set_by": "the saddle", "ΔH_kJ_per_mol": 268, "log10_of_the_prefactor_of_exp(−ΔH/RT)_per_s": 12.2}}, "300 °C": {"log10_of_the_rate_per_s": {"ωB97M-V": -12.0, "PBE0-D3(BJ)": -11.4, "r²SCAN-D4": -10.8, "ωB97M(2)": -12.0, "CCSD(T)": -11.9}, "spread_across_methods_in_powers_of_ten": 1.2, "in_ωB97M-V": {"set_by": "the saddle", "ΔH_kJ_per_mol": 268, "log10_of_the_prefactor_of_exp(−ΔH/RT)_per_s": 12.4}}, "400 °C": {"log10_of_the_rate_per_s": {"ωB97M-V": -8.3, "PBE0-D3(BJ)": -7.8, "r²SCAN-D4": -7.2, "ωB97M(2)": -8.2, "CCSD(T)": -8.2}, "spread_across_methods_in_powers_of_ten": 1.1, "in_ωB97M-V": {"set_by": "the saddle", "ΔH_kJ_per_mol": 268, "log10_of_the_prefactor_of_exp(−ΔH/RT)_per_s": 12.5}}}, "species": [{"species": "Ti(NMe2)3(NEt2)", "name": "(diethylamido)tris(dimethylamido)titanium", "formula": "C10H28N4Ti", "spin": "singlet", "starts_relaxed": {"by the learned potential": 52, "by DFT, until clearly higher": 2}, "in_PBE0-D3(BJ)": {"bonds_to_the_centre": [{"ligand": "NMe2", "count": 3, "distances_Å": {"Ti–N": 1.903}, "bond_order": 0.95, "relaxed_force_constant_N_per_m": 300, "ligand's_intrinsic_charge_e": -0.33}, {"ligand": "NEt2", "count": 1, "distances_Å": {"Ti–N": 1.9}, "bond_order": 0.96, "relaxed_force_constant_N_per_m": 300, "ligand's_intrinsic_charge_e": -0.32}], "angles_degrees": {"N–Ti–N": [109, 110, 111]}, "centre's_charge_e": {"intrinsic": 1.32, "Bader": 2.12}, "dipole_moment_D": 0.16, "highest_filled_level_eV": -5.74, "orbital_gap_eV": 5.29, "zero_point_energy_kJ_per_mol": 1005.7, "entropy_at_298_K_J_per_mol_K": 667, "strongest_harmonic_infrared_bands_[cm⁻¹,km/mol]": [[599, 180], [993, 399], [1292, 164], [2963, 684], [2995, 350]], "atoms_Å": "Ti 0.000 0.000 0.000; C -0.024 -2.657 -1.115; N -0.693 -1.381 -1.111; C -1.804 -1.337 -2.021; H -0.693 -3.469 -0.794; H 0.833 -2.649 -0.437; H 0.348 -2.919 -2.117; H -1.488 -1.533 -3.057; H -2.281 -0.356 -1.999; H -2.565 -2.091 -1.770; C -0.124 2.772 -1.187; N -0.762 1.667 -0.526; C -2.142 1.932 -0.214; H -0.143 3.681 -0.567; H -0.623 3.020 -2.135; H 0.919 2.541 -1.405; H -2.595 1.082 0.303; H -2.253 2.814 0.436; H -2.734 2.123 -1.122; C 2.914 0.065 0.826; N 1.893 0.070 -0.184; C 2.434 0.054 -1.519; H 3.559 -0.824 0.746; H 2.471 0.065 1.823; H 3.570 0.944 0.746; H 1.633 0.027 -2.264; H 3.044 0.947 -1.722; H 3.074 -0.824 -1.690; C -1.368 1.168 3.516; C -0.149 0.652 2.764; N -0.427 -0.401 1.808; C -0.919 -1.645 2.354; C 0.106 -2.401 3.189; H -1.089 1.997 4.170; H -2.128 1.522 2.818; H -1.816 0.394 4.141; H 0.304 1.491 2.221; H 0.612 0.331 3.490; H -1.822 -1.476 2.958; H -1.233 -2.273 1.518; H 1.001 -2.607 2.598; H 0.409 -1.835 4.072; H -0.307 -3.351 3.534"}}, {"species": "Ti(NHEt)(NMe2)3", "name": "tris(dimethylamido)(ethylamido)titanium", "formula": "C8H24N4Ti", "spin": "singlet", "starts_relaxed": {"by the learned potential": 40, "by DFT, until clearly higher": 2}, "in_PBE0-D3(BJ)": {"bonds_to_the_centre": [{"ligand": "NHEt", "count": 1, "distances_Å": {"Ti–N": 1.913}, "bond_order": 0.94, "relaxed_force_constant_N_per_m": 287, "ligand's_intrinsic_charge_e": -0.38}, {"ligand": "NMe2", "count": 3, "distances_Å": {"Ti–N": 1.895}, "bond_order": 0.98, "relaxed_force_constant_N_per_m": 304, "ligand's_intrinsic_charge_e": -0.31}], "angles_degrees": {"N–Ti–N": [106, 109, 110, 111]}, "centre's_charge_e": {"intrinsic": 1.33, "Bader": 2.12}, "dipole_moment_D": 0.42, "highest_filled_level_eV": -5.82, "orbital_gap_eV": 5.41, "zero_point_energy_kJ_per_mol": 856.8, "entropy_at_298_K_J_per_mol_K": 616, "strongest_harmonic_infrared_bands_[cm⁻¹,km/mol]": [[640, 131], [991, 389], [2966, 692], [2972, 141], [3000, 284]], "atoms_Å": "Ti 0.000 0.000 0.000; C -0.213 3.433 -2.231; C 0.710 2.294 -1.829; N 0.454 1.791 -0.499; H -0.102 4.278 -1.546; H -1.255 3.112 -2.201; H 0.012 3.788 -3.240; H 0.588 1.467 -2.538; H 1.754 2.626 -1.933; H 0.515 2.530 0.190; C -2.293 0.017 -1.692; N -1.115 -0.737 -1.343; C -0.966 -1.932 -2.127; H -2.369 0.923 -1.083; H -2.281 0.328 -2.747; H -3.211 -0.567 -1.533; H -0.062 -2.465 -1.834; H -0.899 -1.706 -3.201; H -1.822 -2.610 -1.995; C 1.749 -2.185 1.010; N 1.544 -1.109 0.076; C 2.679 -0.908 -0.785; H 0.881 -2.300 1.662; H 2.631 -2.011 1.644; H 1.910 -3.142 0.492; H 3.587 -0.668 -0.213; H 2.501 -0.084 -1.479; H 2.897 -1.807 -1.381; C -2.195 -0.475 2.067; N -0.888 -0.037 1.671; C -0.109 0.508 2.754; H -2.738 -0.873 1.209; H -2.787 0.346 2.496; H -2.142 -1.267 2.829; H 0.038 -0.224 3.561; H -0.581 1.398 3.194; H 0.888 0.804 2.406"}}, {"species": "C2H4", "name": "ethylene", "formula": "C2H4", "smiles": "C=C", "spin": "singlet"}], "run_times": ["search over shapes, conformers and spins, with the learned potential OrbMol-v2, 3 runs (6 to 43 atoms): 14 to 757 s each on 4 vCPUs (AMD EPYC).", "PBE0-D3(BJ) relaxations and vibrations, in the DFT code, 2 runs (37 to 43 atoms): 947 to 1,101 s each on 16 vCPUs (AMD EPYC).", "single points in four functionals, with PBE0's charges and bond orders, in the DFT code, 3 runs (37 to 43 atoms): 326 to 885 s each on 16 vCPUs (AMD EPYC).", "PBE0-D3(BJ) relaxations and vibrations, in the DFT code (6 atoms): 10 s on 4 vCPUs (AMD EPYC).", "single points in four functionals, with PBE0's charges and bond orders, in the DFT code (6 atoms): 17 s on 4 vCPUs (AMD EPYC).", "CCSD(T) in a triple-zeta basis, and MP2 in a quadruple-zeta one, in the DFT code, 3 runs (37 to 43 atoms): 77 to 212 s each on one H200.", "CCSD(T) in a triple-zeta basis, and MP2 in a quadruple-zeta one, in the DFT code (6 atoms): 5 s on 4 vCPUs (AMD EPYC).", "search for the saddle point, with the learned potential OrbMol-v2 (43 atoms): 2,409 s on 4 vCPUs (AMD EPYC).", "PBE0-D3(BJ) saddle search and vibrations, in the DFT code (43 atoms): 517 s on 16 vCPUs (AMD EPYC)."]}